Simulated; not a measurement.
{"material": "amorphous Al₀.₆Y₀.₄O₁.₅ on Si", "family": "amorphous insulators on silicon, germanium and other cubic channels", "design": {"channel": "Si", "host": "Al", "guest": "Y", "share": 0.4, "nitrogen": 0}, "what": "one periodic stack of amorphous Al₀.₆Y₀.₄O₁.₅ and Si(001), with two interfaces", "formula": "Al30Y20O91Si88", "method": "A stack is periodic, with two abrupt interfaces on Si(001), and has no native oxide, interlayer, hydrogen or fixed charge. The insulator has just enough extra anions to take the electrons of the faces' cut bonds. The insulator was melted and quenched between the faces by the learned potential PET-MAD, with every mass set to 25 u, under restraints that keep the channel whole, its back bonds free of anions, the anions apart and the film unpolarised. Then r²SCAN relaxed it for up to about eight steps at one k-point, with the channel's inner planes held, and lined up the two sides by the potentials at their atoms. The insulator's edges are medians over 6 cells of the glass alone, which PET-MAD quenched and r²SCAN relaxed. They are from PBE0 with 1/ε∞ of exact exchange, in one snapshot of PET-MAD's zero-point and 300 K vibrations. The channel's edges are HSE06's at r²SCAN's lattice, with the valence edge raised as spin–orbit coupling raises r²SCAN's. The code is our DFT code, but for the channel's lattice and spin–orbit shift and the glass's ε∞, which are VASP's.", "check_against_measurements": {"summary": "This method failed its check, against internal photoemission from one group on 12 channels and photoemission from seven groups on silicon. Between channels, a change in the insulator's conduction edge over the channel's valence edge was 0.68 eV off (root mean square), where 0.5 was allowed and predicting no change gives 0.70. A change of insulator was 0.69 eV off for electrons, against 0.64, and 0.87 for holes, against 0.92. Without silica, both were about twice as far off as predicting no change. Against internal photoemission, the conduction edges of insulators other than silica lay 0.5 eV too low on silicon, on average, and 0.5 eV too high on germanium. Barriers for holes were 0.7 eV too high on average, and Al₂O₃'s and HfO₂'s on silicon 0.9 to 2.3 eV too high. Nine of the alloy channels weren't compared, SiGe among them. The channel's gap, which the barrier for electrons subtracts, is unchecked, as are the density, the permittivity and the bonds.", "properties": {}}, "caveats": ["The potential feels no long-range field, and it sets where the ions near the interface end up, and so the interface's dipole. Melting eight pairs again in r²SCAN moved their mean barriers by up to 0.7 eV, and the standard errors leave that out.", "A stack has a gap if r²SCAN gives it over 0.3 eV at its one k-point. The others are averaged in, and the mean is unsound if they are the majority.", "By our own rule, a cell is partly crystallised if its cations' strongest Bragg peak is over half a perfect crystal's. Glassy ones have 0.15 to 0.4 of it, and some lie between.", "The hybrid's gaps of these glasses can miss those of real films by about 2 eV either way. Silica's is 9.9 eV against a measured 8.9 (Afanas'ev and Stesmans, 2000)."], "why_null": "On silicon, melts by this potential put the conduction edges of Al₂O₃, AlN and ZrO₂ 0.9 to 1.7 eV below those from internal photoemission, so such melts' barriers are left null where the cations are mostly Al or mostly Zr.", "against_photoemission": "This very pair wasn't compared. In the check's Al₂O₃ on Si, the insulator's conduction edge over the channel's valence edge is 1.37 eV below the median of 4 series of measurements (whose values span 0.6 eV), and the barrier for holes is 1.87 eV above the median of 6 series of measurements (whose values span 1.0 eV). This design may miss by another amount.", "this_stack": {"electron_barrier_ev": null, "hole_barrier_ev": null, "r2scan_gap_at_one_k_point_ev": 1.201}, "mean_of_all_stacks": {"electron_barrier_ev": null, "hole_barrier_ev": null, "percent_with_a_gap": 90.0}, "partly_crystallised": false, "strongest_bragg_peak_of_the_cations": 0.195, "mean_atom_of_the_channel_faces": {"bonds_to_insulator_anions": 2.0, "bonds_to_insulator_cations": 0.0, "bonds_along_the_face": 0.0, "share_with_under_four_bonds": 0.0}, "largest_force_left_ev_angstrom": 0.18, "quench_ps": 13.8, "structure_from_learned_potential": {"lattice_angstrom": [[10.88, 0.0, 0.0], [0.0, 10.88, 0.0], [0.0, 0.0, 31.466]], "sites_fractional": [["Si", 0.0183, 0.0233, 0.4391], ["Si", 0.2252, 0.2307, 0.4326], ["Si", 0.9792, 0.475, 0.4317], ["Si", 0.2624, 0.7613, 0.4272], ["Si", 0.4795, 0.9717, 0.4389], ["Si", 0.776, 0.2599, 0.4339], ["Si", 0.5081, 0.5309, 0.4339], ["Si", 0.7299, 0.7266, 0.4295], ["Si", 0.1222, 0.3703, 0.3882], ["Si", 0.3741, 0.1195, 0.394], ["Si", 0.1176, 0.8801, 0.3916], ["Si", 0.3727, 0.6234, 0.385], ["Si", 0.6193, 0.3711, 0.3956], ["Si", 0.8789, 0.1205, 0.3903], ["Si", 0.6248, 0.8782, 0.391], ["Si", 0.8735, 0.6191, 0.3886], ["Si", 0.9976, 0.2467, 0.3452], ["Si", 0.2493, 0.9989, 0.3474], ["Si", 0.9983, 0.75, 0.3472], ["Si", 0.2469, 0.4957, 0.3451], ["Si", 0.4977, 0.2481, 0.3494], ["Si", 0.7503, 1.0, 0.3471], ["Si", 0.5018, 0.7533, 0.3453], ["Si", 0.7439, 0.4936, 0.3471], ["Si", 0.125, 0.125, 0.3025], ["Si", 0.375, 0.375, 0.3025], ["Si", 0.125, 0.625, 0.3025], ["Si", 0.375, 0.875, 0.3025], ["Si", 0.625, 0.125, 0.3025], ["Si", 0.875, 0.375, 0.3025], ["Si", 0.625, 0.625, 0.3025], ["Si", 0.875, 0.875, 0.3025], ["Si", 0.0, 0.0, 0.2593], ["Si", 0.25, 0.25, 0.2593], ["Si", 0.0, 0.5, 0.2593], ["Si", 0.25, 0.75, 0.2593], ["Si", 0.5, 0.0, 0.2593], ["Si", 0.75, 0.25, 0.2593], ["Si", 0.5, 0.5, 0.2593], ["Si", 0.75, 0.75, 0.2593], ["Si", 0.125, 0.375, 0.2161], ["Si", 0.375, 0.125, 0.2161], ["Si", 0.125, 0.875, 0.2161], ["Si", 0.375, 0.625, 0.2161], ["Si", 0.625, 0.375, 0.2161], ["Si", 0.875, 0.125, 0.2161], ["Si", 0.625, 0.875, 0.2161], ["Si", 0.875, 0.625, 0.2161], ["Si", 0.0, 0.25, 0.1729], ["Si", 0.25, 0.0, 0.1729], ["Si", 0.0, 0.75, 0.1729], ["Si", 0.25, 0.5, 0.1729], ["Si", 0.5, 0.25, 0.1729], ["Si", 0.75, 0.0, 0.1729], ["Si", 0.5, 0.75, 0.1729], ["Si", 0.75, 0.5, 0.1729], ["Si", 0.125, 0.125, 0.1297], ["Si", 0.375, 0.375, 0.1297], ["Si", 0.125, 0.625, 0.1297], ["Si", 0.375, 0.875, 0.1297], ["Si", 0.625, 0.125, 0.1297], ["Si", 0.875, 0.375, 0.1297], ["Si", 0.625, 0.625, 0.1297], ["Si", 0.875, 0.875, 0.1297], ["Si", 0.9971, 0.0061, 0.0867], ["Si", 0.252, 0.2471, 0.0866], ["Si", 0.0001, 0.5016, 0.0862], ["Si", 0.2531, 0.7482, 0.0846], ["Si", 0.5001, 0.9983, 0.0838], ["Si", 0.7494, 0.2542, 0.0845], ["Si", 0.5024, 0.5012, 0.0861], ["Si", 0.7422, 0.7583, 0.0868], ["Si", 0.1379, 0.384, 0.0444], ["Si", 0.3693, 0.1179, 0.0409], ["Si", 0.1175, 0.8741, 0.0454], ["Si", 0.389, 0.629, 0.04], ["Si", 0.6255, 0.3808, 0.0405], ["Si", 0.8861, 0.1424, 0.0406], ["Si", 0.6275, 0.8817, 0.0371], ["Si", 0.8687, 0.6317, 0.0474], ["Si", 0.0428, 0.2496, 0.9973], ["Si", 0.215, 0.0097, 0.9992], ["Si", 0.9693, 0.7711, 0.0038], ["Si", 0.2839, 0.4815, 0.9992], ["Si", 0.4772, 0.2655, 0.0014], ["Si", 0.7834, 0.9969, 0.9993], ["Si", 0.5315, 0.7282, 0.9918], ["Si", 0.7449, 0.5276, 0.9992], ["Al", 0.2186, 0.5831, 0.5941], ["O", 0.2876, 0.3157, 0.4705], ["O", 0.0942, 0.991, 0.7993], ["O", 0.779, 0.8906, 0.5521], ["O", 0.6827, 0.6317, 0.7558], ["O", 0.5395, 0.2073, 0.9603], ["O", 0.3961, 0.6044, 0.7437], ["O", 0.8759, 0.8761, 0.8848], ["Al", 0.7657, 0.4456, 0.8561], ["O", 0.0133, 0.0768, 0.8939], ["Y", 0.6607, 0.2361, 0.9101], ["Y", 0.0534, 0.809, 0.6667], ["O", 0.3409, 0.1445, 0.5343], ["Y", 0.1827, 0.5342, 0.8323], ["O", 0.9774, 0.1735, 0.6391], ["Y", 0.2222, 0.3321, 0.9048], ["O", 0.5342, 0.477, 0.6941], ["O", 0.3016, 0.8327, 0.7229], ["O", 0.4414, 0.5304, 0.4812], ["O", 0.6263, 0.4884, 0.6144], ["O", 0.7821, 0.1187, 0.8721], ["O", 0.0055, 0.186, 0.7595], ["Y", 0.5871, 0.6895, 0.6918], ["Y", 0.858, 0.0307, 0.5949], ["O", 0.1294, 0.1298, 0.9838], ["Al", 0.7987, 0.5453, 0.7298], ["O", 0.9562, 0.7717, 0.8197], ["Y", 0.4256, 0.7517, 0.507], ["O", 0.1727, 0.7082, 0.7844], ["O", 0.5934, 0.7924, 0.6226], ["Al", 0.8631, 0.0228, 0.9076], ["O", 0.586, 0.6945, 0.5403], ["Al", 0.5511, 0.9434, 0.6323], ["O", 0.64, 0.6252, 0.9814], ["O", 0.9975, 0.8609, 0.7354], ["O", 0.5489, 0.2993, 0.5159], ["O", 0.1201, 0.3134, 0.8436], ["O", 0.3435, 0.8899, 0.5463], ["O", 0.5197, 0.6159, 0.8343], ["O", 0.7563, 0.1981, 0.4799], ["Al", 0.0726, 0.5049, 0.7267], ["O", 0.3209, 0.1305, 0.8124], ["O", 0.2783, 0.1293, 0.8985], ["O", 0.832, 0.4808, 0.9608], ["O", 0.9878, 0.7445, 0.5294], ["O", 0.2876, 0.674, 0.8694], ["O", 0.3046, 0.6408, 0.5512], ["O", 0.2617, 0.4583, 0.627], ["Al", 0.0076, 0.9213, 0.8426], ["O", 0.7882, 0.7713, 0.4732], ["Al", 0.0152, 0.7348, 0.7694], ["Al", 0.9637, 0.0172, 0.7602], ["O", 0.4732, 0.768, 0.9465], ["O", 0.6146, 0.6357, 0.4429], ["O", 0.4195, 0.9334, 0.8458], ["Al", 0.8229, 0.7626, 0.8505], ["O", 0.6475, 0.2487, 0.6667], ["O", 0.7718, 0.5987, 0.6777], ["Al", 0.6105, 0.1695, 0.6135], ["O", 0.7694, 0.0593, 0.9513], ["Y", 0.6713, 0.0326, 0.821], ["Al", 0.6766, 0.3238, 0.7749], ["Y", 0.5605, 0.4934, 0.545], ["O", 0.7748, 0.6048, 0.8435], ["O", 0.5446, 0.1438, 0.8641], ["Y", 0.4565, 0.7612, 0.8779], ["Al", 0.7717, 0.947, 0.6848], ["Al", 0.3005, 0.9671, 0.6926], ["O", 0.0583, 0.9914, 0.5842], ["O", 0.8466, 0.0484, 0.7193], ["O", 0.147, 0.7184, 0.6131], ["O", 0.4754, 0.2841, 0.6189], ["O", 0.9646, 0.9658, 0.4828], ["Al", 0.7772, 0.5445, 0.6246], ["Al", 0.4938, 0.4553, 0.841], ["Y", 0.8812, 0.2391, 0.701], ["Al", 0.4475, 0.4533, 0.7401], ["O", 0.8657, 0.3653, 0.8891], ["O", 0.3776, 0.8558, 0.442], ["Al", 0.6875, 0.7679, 0.5752], ["O", 0.8816, 0.8909, 0.6484], ["O", 0.7671, 0.3863, 0.7331], ["Y", 0.9455, 0.2184, 0.8369], ["Al", 0.4333, 0.0214, 0.5402], ["O", 0.689, 0.0325, 0.6422], ["Al", 0.164, 0.0145, 0.9074], ["O", 0.2189, 0.934, 0.9534], ["O", 0.6768, 0.8145, 0.8297], ["O", 0.5415, 0.4126, 0.787], ["O", 0.629, 0.169, 0.7679], ["O", 0.0666, 0.5297, 0.8939], ["Y", 0.226, 0.5085, 0.5026], ["Al", 0.3937, 0.0939, 0.8595], ["Y", 0.9176, 0.5492, 0.5418], ["O", 0.8751, 0.0124, 0.8093], ["Y", 0.4907, 0.156, 0.7163], ["O", 0.1698, 0.9802, 0.6612], ["O", 0.2328, 0.7026, 0.4738], ["O", 0.3679, 0.3606, 0.9833], ["O", 0.8914, 0.4459, 0.6086], ["Al", 0.326, 0.3245, 0.6009], ["O", 0.6164, 0.4119, 0.8746], ["O", 0.9451, 0.5916, 0.7506], ["O", 0.2085, 0.219, 0.6132], ["O", 0.1399, 0.884, 0.875], ["O", 0.8739, 0.3724, 0.4403], ["O", 0.787, 0.3405, 0.8142], ["Y", 0.2089, 0.2447, 0.7722], ["Al", 0.1163, 0.0908, 0.6236], ["Y", 0.0628, 0.3701, 0.6252], ["O", 0.1058, 0.4961, 0.5638], ["O", 0.0113, 0.7014, 0.9618], ["O", 0.042, 0.3248, 0.9509], ["O", 0.748, 0.4317, 0.5293], ["O", 0.4423, 0.9982, 0.6689], ["O", 0.0313, 0.5115, 0.4783], ["O", 0.3047, 0.0722, 0.7344], ["Al", 0.3916, 0.2766, 0.513], ["O", 0.0162, 0.3941, 0.6926], ["Al", 0.6503, 0.6637, 0.808], ["O", 0.6506, 0.867, 0.7071], ["Y", 0.1706, 0.7049, 0.9239], ["Y", 0.2784, 0.9364, 0.7914], ["Al", 0.5686, 0.385, 0.6515], ["Y", 0.1514, 0.8318, 0.5546], ["Al", 0.2605, 0.6831, 0.7369], ["O", 0.7988, 0.6591, 0.5871], ["O", 0.5099, 0.9826, 0.4899], ["O", 0.2395, 0.5286, 0.9531], ["Al", 0.7068, 0.2738, 0.5252], ["O", 0.8809, 0.8858, 0.9878], ["O", 0.5241, 0.0402, 0.5874], ["O", 0.7264, 0.1935, 0.5745], ["O", 0.1664, 0.4491, 0.7672], ["Al", 0.9563, 0.4478, 0.9264], ["O", 0.3502, 0.3926, 0.5501], ["O", 0.3453, 0.4194, 0.8568], ["O", 0.1401, 0.6365, 0.7027], ["O", 0.1238, 0.1291, 0.4504], ["Al", 0.8802, 0.8475, 0.5085], ["O", 0.3761, 0.3109, 0.7324]]}, "structure_after_r2scan": {"lattice_angstrom": [[10.88, 0.0, 0.0], [0.0, 10.88, 0.0], [0.0, 0.0, 31.466]], "sites_fractional": [["Si", 0.0202, 0.0255, 0.4382], ["Si", 0.2267, 0.2322, 0.4328], ["Si", 0.9818, 0.4763, 0.4314], ["Si", 0.2633, 0.7616, 0.4267], ["Si", 0.4824, 0.9697, 0.4368], ["Si", 0.7783, 0.2642, 0.4311], ["Si", 0.5108, 0.5323, 0.433], ["Si", 0.7319, 0.7269, 0.429], ["Si", 0.1244, 0.3715, 0.3882], ["Si", 0.3757, 0.1209, 0.3943], ["Si", 0.1185, 0.8808, 0.3917], ["Si", 0.3732, 0.6233, 0.3848], ["Si", 0.6205, 0.3737, 0.3946], ["Si", 0.881, 0.122, 0.3895], ["Si", 0.6279, 0.8782, 0.3901], ["Si", 0.8755, 0.6199, 0.3886], ["Si", 0.9996, 0.2482, 0.3448], ["Si", 0.2503, 0.9997, 0.3474], ["Si", 0.9991, 0.7509, 0.3469], ["Si", 0.2476, 0.4961, 0.3447], ["Si", 0.4984, 0.249, 0.3488], ["Si", 0.752, 0.0012, 0.3463], ["Si", 0.5027, 0.7534, 0.345], ["Si", 0.7458, 0.4954, 0.3467], ["Si", 0.125, 0.125, 0.3025], ["Si", 0.375, 0.375, 0.3025], ["Si", 0.125, 0.625, 0.3025], ["Si", 0.375, 0.875, 0.3025], ["Si", 0.625, 0.125, 0.3025], ["Si", 0.875, 0.375, 0.3025], ["Si", 0.625, 0.625, 0.3025], ["Si", 0.875, 0.875, 0.3025], ["Si", 0.0, 0.0, 0.2593], ["Si", 0.25, 0.25, 0.2593], ["Si", 0.0, 0.5, 0.2593], ["Si", 0.25, 0.75, 0.2593], ["Si", 0.5, 0.0, 0.2593], ["Si", 0.75, 0.25, 0.2593], ["Si", 0.5, 0.5, 0.2593], ["Si", 0.75, 0.75, 0.2593], ["Si", 0.125, 0.375, 0.2161], ["Si", 0.375, 0.125, 0.2161], ["Si", 0.125, 0.875, 0.2161], ["Si", 0.375, 0.625, 0.2161], ["Si", 0.625, 0.375, 0.2161], ["Si", 0.875, 0.125, 0.2161], ["Si", 0.625, 0.875, 0.2161], ["Si", 0.875, 0.625, 0.2161], ["Si", 0.0, 0.25, 0.1729], ["Si", 0.25, 0.0, 0.1729], ["Si", 0.0, 0.75, 0.1729], ["Si", 0.25, 0.5, 0.1729], ["Si", 0.5, 0.25, 0.1729], ["Si", 0.75, 0.0, 0.1729], ["Si", 0.5, 0.75, 0.1729], ["Si", 0.75, 0.5, 0.1729], ["Si", 0.125, 0.125, 0.1297], ["Si", 0.375, 0.375, 0.1297], ["Si", 0.125, 0.625, 0.1297], ["Si", 0.375, 0.875, 0.1297], ["Si", 0.625, 0.125, 0.1297], ["Si", 0.875, 0.375, 0.1297], ["Si", 0.625, 0.625, 0.1297], ["Si", 0.875, 0.875, 0.1297], ["Si", 0.9958, 0.0061, 0.0875], ["Si", 0.2507, 0.2475, 0.087], ["Si", 0.9993, 0.5007, 0.0857], ["Si", 0.2526, 0.7478, 0.0855], ["Si", 0.5012, 0.9962, 0.0844], ["Si", 0.7497, 0.2535, 0.0845], ["Si", 0.5022, 0.5006, 0.0857], ["Si", 0.7436, 0.7555, 0.0861], ["Si", 0.1312, 0.3768, 0.0437], ["Si", 0.3719, 0.1194, 0.0429], ["Si", 0.1173, 0.8745, 0.0473], ["Si", 0.3797, 0.6237, 0.0401], ["Si", 0.6274, 0.3805, 0.0403], ["Si", 0.8799, 0.1341, 0.0403], ["Si", 0.6225, 0.875, 0.0365], ["Si", 0.8701, 0.63, 0.0454], ["Si", 0.0351, 0.2377, 0.9979], ["Si", 0.2191, 0.0118, 0.0034], ["Si", 0.9769, 0.7701, 0.0033], ["Si", 0.2781, 0.4707, 0.9989], ["Si", 0.4809, 0.2628, 0.0026], ["Si", 0.7798, 0.9848, 0.9992], ["Si", 0.52, 0.7217, 0.9922], ["Si", 0.74, 0.5293, 0.998], ["Al", 0.2275, 0.5813, 0.5934], ["O", 0.2886, 0.3177, 0.4711], ["O", 0.0672, 0.9749, 0.8083], ["O", 0.7851, 0.8874, 0.5511], ["O", 0.6726, 0.6216, 0.7542], ["O", 0.5413, 0.202, 0.9615], ["O", 0.4051, 0.6036, 0.7308], ["O", 0.871, 0.8533, 0.884], ["Al", 0.7452, 0.4264, 0.8549], ["O", 0.0026, 0.0472, 0.896], ["Y", 0.648, 0.2182, 0.9072], ["Y", 0.0597, 0.807, 0.6656], ["O", 0.3451, 0.1373, 0.5283], ["Y", 0.166, 0.5559, 0.8372], ["O", 0.9901, 0.1741, 0.6352], ["Y", 0.1957, 0.3253, 0.9004], ["O", 0.5392, 0.3988, 0.7009], ["O", 0.2999, 0.8327, 0.7195], ["O", 0.4464, 0.5271, 0.481], ["O", 0.6213, 0.4966, 0.6173], ["O", 0.7661, 0.0888, 0.871], ["O", 0.0031, 0.1743, 0.7606], ["Y", 0.5883, 0.6929, 0.6898], ["Y", 0.8711, 0.0274, 0.5919], ["O", 0.1277, 0.1222, 0.9831], ["Al", 0.7962, 0.5424, 0.7301], ["O", 0.9642, 0.7488, 0.8225], ["Y", 0.4336, 0.7499, 0.5049], ["O", 0.1814, 0.7174, 0.7829], ["O", 0.5947, 0.7964, 0.6209], ["Al", 0.8489, 0.9995, 0.9078], ["O", 0.5909, 0.6924, 0.5396], ["Al", 0.5498, 0.9483, 0.6287], ["O", 0.6321, 0.6246, 0.9799], ["O", 0.0037, 0.8635, 0.736], ["O", 0.5546, 0.2979, 0.5159], ["O", 0.0965, 0.2803, 0.8432], ["O", 0.355, 0.8866, 0.546], ["O", 0.5025, 0.6101, 0.8321], ["O", 0.7568, 0.1983, 0.4762], ["Al", 0.0689, 0.5066, 0.7279], ["O", 0.3031, 0.1254, 0.8102], ["O", 0.2665, 0.1202, 0.8972], ["O", 0.8247, 0.4862, 0.9584], ["O", 0.9934, 0.7442, 0.5298], ["O", 0.2883, 0.6694, 0.8757], ["O", 0.3124, 0.6384, 0.5504], ["O", 0.2738, 0.4593, 0.6273], ["Al", 0.0188, 0.8907, 0.854], ["O", 0.7943, 0.7664, 0.4727], ["Al", 0.0192, 0.7359, 0.7693], ["Al", 0.9501, 0.0132, 0.7588], ["O", 0.4497, 0.7552, 0.947], ["O", 0.6135, 0.6403, 0.4433], ["O", 0.4045, 0.9244, 0.839], ["Al", 0.818, 0.744, 0.8477], ["O", 0.7065, 0.2607, 0.6523], ["O", 0.7669, 0.5914, 0.6778], ["Al", 0.6332, 0.1664, 0.6094], ["O", 0.7566, 0.0417, 0.9511], ["Y", 0.649, 0.0265, 0.8148], ["Al", 0.6628, 0.319, 0.7703], ["Y", 0.5655, 0.4929, 0.5446], ["O", 0.7627, 0.5865, 0.8412], ["O", 0.5274, 0.1316, 0.8616], ["Y", 0.4546, 0.7609, 0.8751], ["Al", 0.775, 0.9445, 0.681], ["Al", 0.3036, 0.9658, 0.6892], ["O", 0.0694, 0.9939, 0.5799], ["O", 0.8535, 0.0489, 0.7126], ["O", 0.155, 0.7164, 0.6123], ["O", 0.4891, 0.2719, 0.623], ["O", 0.9676, 0.9654, 0.4818], ["Al", 0.7796, 0.543, 0.6244], ["Al", 0.474, 0.4485, 0.8398], ["Y", 0.8809, 0.2394, 0.6961], ["Al", 0.437, 0.4476, 0.7397], ["O", 0.837, 0.3431, 0.8903], ["O", 0.3793, 0.8554, 0.4408], ["Al", 0.6911, 0.768, 0.5742], ["O", 0.8883, 0.8865, 0.6458], ["O", 0.7742, 0.3832, 0.7347], ["Y", 0.9231, 0.1879, 0.834], ["Al", 0.4417, 0.0191, 0.537], ["O", 0.6919, 0.0291, 0.6395], ["Al", 0.1593, 0.0077, 0.9138], ["O", 0.2353, 0.9348, 0.9585], ["O", 0.6718, 0.7996, 0.828], ["O", 0.5299, 0.4115, 0.7865], ["O", 0.6027, 0.1697, 0.7605], ["O", 0.0522, 0.4903, 0.8911], ["Y", 0.2304, 0.5083, 0.5019], ["Al", 0.3762, 0.0839, 0.8567], ["Y", 0.9242, 0.5493, 0.5423], ["O", 0.8351, 0.0201, 0.798], ["Y", 0.4563, 0.1815, 0.713], ["O", 0.1756, 0.9745, 0.6565], ["O", 0.2366, 0.7036, 0.4739], ["O", 0.3724, 0.358, 0.9858], ["O", 0.9023, 0.4518, 0.6099], ["Al", 0.3411, 0.3245, 0.6032], ["O", 0.5939, 0.4014, 0.8737], ["O", 0.9408, 0.5989, 0.7487], ["O", 0.2243, 0.2181, 0.6144], ["O", 0.1483, 0.8661, 0.8857], ["O", 0.8748, 0.3758, 0.4409], ["O", 0.7611, 0.3155, 0.8145], ["Y", 0.185, 0.2583, 0.7786], ["Al", 0.1274, 0.0906, 0.6204], ["Y", 0.0735, 0.37, 0.6258], ["O", 0.1145, 0.4935, 0.5637], ["O", 0.0385, 0.7092, 0.9625], ["O", 0.0218, 0.3065, 0.951], ["O", 0.7533, 0.4298, 0.5304], ["O", 0.4452, 0.0014, 0.6668], ["O", 0.0352, 0.5113, 0.4783], ["O", 0.2927, 0.0727, 0.7304], ["Al", 0.3967, 0.2751, 0.5125], ["O", 0.0251, 0.3905, 0.6936], ["Al", 0.6382, 0.6493, 0.8067], ["O", 0.6632, 0.8573, 0.706], ["Y", 0.2184, 0.7188, 0.9382], ["Y", 0.2563, 0.9422, 0.7864], ["Al", 0.5929, 0.3727, 0.6509], ["Y", 0.1615, 0.829, 0.5528], ["Al", 0.2654, 0.6826, 0.7343], ["O", 0.7994, 0.6569, 0.5869], ["O", 0.5181, 0.9755, 0.4876], ["O", 0.2329, 0.5154, 0.9527], ["Al", 0.7132, 0.2721, 0.5224], ["O", 0.8823, 0.879, 0.986], ["O", 0.5327, 0.0445, 0.5835], ["O", 0.7427, 0.1825, 0.5684], ["O", 0.1467, 0.464, 0.7738], ["Al", 0.9372, 0.4259, 0.9246], ["O", 0.362, 0.3873, 0.5518], ["O", 0.3201, 0.4163, 0.8516], ["O", 0.1395, 0.6353, 0.7032], ["O", 0.1237, 0.1326, 0.4506], ["Al", 0.8858, 0.8455, 0.5074], ["O", 0.3364, 0.3247, 0.7366]]}, "definitions": "The barrier for holes is the channel's valence edge less the insulator's, and that for electrons is the insulator's conduction edge less the channel's. By our own rule, the glass's valence edge passes over one filled level for every 20 anions, which in oxides usually puts it 0.2 to 0.7 eV under the highest, and with nitrogen can put it further. Its conduction edge passes over up to as many empty levels that are spread over fewer than ten atoms.", "run_times": ["r²SCAN and HSE06 on the channel's crystal in our DFT code (8 atoms): 26 s on 16 vCPUs (Intel Xeon).", "melt, quench and vibrations of the glass with PET-MAD, 6 runs (110 atoms): 780 to 2,327 s each on 4 vCPUs (AMD EPYC, Intel Xeon).", "r²SCAN relaxation of the glass in our DFT code, 6 runs (110 atoms): 88 to 298 s each on 16 vCPUs (AMD EPYC, Intel Xeon).", "levels of the glass in our DFT code, once with HSE06 and twice with dielectric-dependent PBE0, 6 runs (110 atoms): 151 to 569 s each on 16 vCPUs (AMD EPYC).", "melt and quench of the insulator on the channel with PET-MAD, 10 runs (229 atoms): 846 to 1,497 s each on 16 vCPUs (AMD EPYC, Intel Xeon).", "r²SCAN relaxation of the stack in our DFT code, 10 runs (229 atoms): 102 to 532 s each on 16 vCPUs (AMD EPYC, Intel Xeon)."]}